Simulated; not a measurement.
{"formula": "KSmP4O12", "space_group": "C2/c", "property": "dielectric response", "method": {"name": "r²SCAN perturbation theory, at 0 K", "program": "our DFT code", "known_error": "In our tests against measurements, in r²SCAN, electronic permittivities of main-group and closed-shell compounds were typically 4% too high (65 crystals); in oxides with 4f in the core, three electronic ones were within 7%."}, "notes": ["The indices and the reflectance, at normal incidence, hold well below the gap and above the vibrations, and the polarisability is by Clausius and Mossotti's relation. A single permittivity is a mean over directions, and the single index and the reflectance follow from the mean electronic permittivity. The principal indices are listed lowest first, and the birefringence is their spread.", "Tensors have x along a and y in the plane of a and b, and a Born tensor is that of the atom at its site's listed position, with a row for each direction of the field. An element's sites are numbered in the structure's order.", "The listed frequencies are harmonic, at Γ and transverse, with each degenerate set given once. Stability away from Γ wasn't calculated.", "The remaining notes are on the crystal's structure and ground state.", "Sm is calculated as trivalent, with its 4f electrons held in the core, so their moment and levels are left out. Its PAW file is pslibrary's, regenerated with an added f projector that was set by agreement with VASP.", "Sm's empty 4f level may really lie below the conduction band, and narrow the gap.", "The gap in r²SCAN is usually too narrow, unless a real 4f level lies inside it."], "caution": "Some of these results are doubtful; see the notes after them.", "structure": {"cell": {"a": 7.866, "b": 12.402, "c": 10.566, "beta": 110.7}, "sites": [["K", "4e", 0, 0.1838, 0.25], ["Sm", "4e", 0, 0.8804, 0.25], ["P", "8f", 0.0422, 0.3287, 0.9996], ["P", "8f", 0.2172, 0.4772, 0.4402], ["O", "8f", 0.0595, 0.2437, 0.5974], ["O", "8f", 0.0691, 0.4278, 0.9132], ["O", "8f", 0.0932, 0.3728, 0.4281], ["O", "8f", 0.151, 0.0135, 0.4184], ["O", "8f", 0.2112, 0.2988, 0.1133], ["O", "8f", 0.2192, 0.0259, 0.6757]], "relaxed_in": "r²SCAN", "starting_structure": "a measured one from the Crystallography Open Database"}, "values": {"static_permittivity": null, "electronic_permittivity": 2.59, "ionic_permittivity": null, "refractive_index": 1.61, "principal_refractive_indices": [1.605, 1.608, 1.615], "birefringence": 0.01, "reflectance_below_the_gap": 0.055, "electronic_polarisability_Å3_per_formula_unit": 19.9, "static_permittivity_tensor": null, "electronic_permittivity_tensor": [[2.61, 0, -0.01], [0, 2.58, 0], [-0.01, 0, 2.59]], "born_charges_e": [{"site": "K", "mean": 1.25, "tensor": [[1.19, 0, 0], [0, 1.33, 0], [-0.02, 0, 1.23]]}, {"site": "Sm", "mean": 4.14, "tensor": [[4.15, 0, 0.33], [0, 3.75, 0], [-0.13, 0, 4.52]]}, {"site": "P1", "mean": 3.6, "tensor": [[3.66, -0.13, -0.27], [-0.24, 3.94, 0.29], [0.38, 0.22, 3.22]]}, {"site": "P2", "mean": 3.61, "tensor": [[3.9, 0.31, -0.1], [-0.23, 3.53, 0.41], [-0.3, 0.15, 3.39]]}, {"site": "O1", "mean": -1.64, "tensor": [[-1.23, -0.04, 0.01], [-0.01, -1.98, 0.94], [-0.06, 0.78, -1.71]]}, {"site": "O2", "mean": -1.69, "tensor": [[-1.59, -0.9, 0.17], [-0.96, -2.38, 0.38], [0.1, 0.32, -1.09]]}, {"site": "O3", "mean": -1.8, "tensor": [[-2.39, -1.13, 0.44], [-1.05, -1.96, 0.13], [0.29, 0.11, -1.06]]}, {"site": "O4", "mean": -1.6, "tensor": [[-1.31, -0.18, -0.55], [-0.08, -1.34, -0.42], [-0.32, -0.38, -2.16]]}, {"site": "O5", "mean": -1.58, "tensor": [[-1.75, 0.01, -0.62], [0.11, -1.24, 0.06], [-0.69, -0.08, -1.75]]}, {"site": "O6", "mean": -1.59, "tensor": [[-1.96, 0.25, 0.75], [0.33, -1.11, -0.25], [0.69, -0.2, -1.7]]}], "infrared_active_frequencies_cm-1": [11, 89, 96, 113, 132, 141, 156, 157, 171, 174, 178, 179, 200, 213, 227, 256, 261, 309, 310, 315, 319, 335, 346, 388, 392, 469, 470, 476, 477, 496, 499, 534, 538, 572, 573, 692, 702, 724, 744, 986, 993, 1010, 1014, 1112, 1114, 1120, 1124, 1230, 1248, 1264, 1352], "permittivity_that_each_adds": null, "other_optical_frequencies_cm-1": [40, 83, 89, 90, 105, 113, 124, 131, 134, 150, 152, 155, 163, 183, 189, 199, 212, 230, 237, 247, 321, 325, 338, 344, 358, 365, 398, 399, 456, 457, 463, 464, 493, 495, 548, 548, 577, 580, 673, 677, 793, 810, 911, 911, 1053, 1059, 1074, 1080, 1155, 1180, 1223, 1237, 1248, 1270], "highest_polar_longitudinal_frequency_cm-1": 1353}, "ground_state": {"method": "r²SCAN", "program": "our DFT code", "energy_above_hull_meV_per_atom": 0, "magnetic_order_without_4f_moments": "none"}, "notes_on_the_results": {"notes": ["The static permittivity is too unsure to count as a result. A polar vibration, at 11 cm⁻¹, is too near zero to tell whether the crystal would distort, since for such a vibration a real frequency under 23 cm⁻¹ can't be told from an imaginary one. As calculated, the static permittivity would be 6.36 along b, and from 6.04 to 62.0 in the plane of a and c, with a mean of 24.8. The polar vibrations' mean frequency, weighted by what each adds and taken over inverse squares, is only roughly 12 cm⁻¹.", "The lowest optical vibration's kinetic energy is 70% K and 19% O, and the highest one's 55% O and 45% P.", "The structure's symmetry forbids piezoelectricity."]}, "run_times": {"this_property": ["Our DFT code, r²SCAN DFPT Γ-point phonons, permittivity and Born charges with their ground state (36 atoms, 3×3×3 k-mesh): 28 min on 16 vCPUs (Intel Xeon)."]}}